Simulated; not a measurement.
{"formula": "Mg6MnO8", "space_group": "Fm-3m", "property": "relaxed structure and formation energy", "method": {"name": "r²SCAN+U (U = 1.7 eV on Mn)", "program": "dft", "known_error": "On oxides and halides with a U in our tests, it missed measured formation enthalpies by 0.03 eV per atom and volumes by 1% on average. Its competing phases and elements may have used any of our builds. Put on one zero, their energies agreed within 0.13 meV per atom in nine of ten, but about one magnetic run in fifty ended in another state."}, "notes": ["A learned potential took the relaxation's first steps, and DFT finished it. No distortion of lower symmetry was looked for, except any that an order of spins or orbitals brings, so the crystal may be unstable against one.", "The hull is built from a list of measured and predicted phases of these elements, in the same method. Most of those were relaxed by a learned potential and then loosely by DFT, which in a few left the potential's cell as it was.", "The energies of the metals with a U, and of O₂, F₂ and Cl₂, each have a shift that is fitted to measured formation enthalpies.", "A label such as O1 counts that element's sites, in the structure's order.", "The formation energy is relative to hcp Mg, Mn's fitted energy and O₂'s fitted energy.", "Our list of phases has no other structure of this formula, so none was compared.", "Its gap is called direct or indirect in the zone of the magnetic cell, which is twice as large as the crystal's primitive cell and folds its bands.", "In our tests on oxides, the gap in r²SCAN with a U missed measured ones by 0.5 eV on average, and was about as often too wide as too narrow.", "r²SCAN+U can choose the wrong magnetic order, or give one to a crystal that really has none."], "structure": {"cell": {"a": 8.368}, "sites": [["Mg", "24d", 0, 0.25, 0.25], ["Mn", "4a", 0, 0, 0], ["O", "8c", 0.25, 0.25, 0.25], ["O", "24e", 0.2287, 0, 0]], "relaxed_in": "r²SCAN+U (U = 1.7 eV on Mn)", "before_relaxation": {"source": "a calculated one from the Open Quantum Materials Database", "space_group": "Fm-3m", "cell": {"a": 8.35}, "sites": [["Mg", "24d", 0, 0.25, 0.25], ["Mn", "4a", 0, 0, 0], ["O", "8c", 0.25, 0.25, 0.25], ["O", "24e", 0.2313, 0, 0]]}}, "values": {"formation_energy_eV_per_atom": -2.85, "energy_above_hull_meV_per_atom": 0, "band_gap_eV": 3.28, "gap_is_direct": false, "least_direct_gap_eV": 3.48, "density_g_per_cm3": 3.73, "volume_Å3_per_atom": 9.76, "magnetic_order": "antiferromagnetic", "kind_of_order_is_decided_in_this_method": true, "net_moment_μB_per_formula_unit": 0.0, "dimensions_of_bonding": 3, "is_polar": false, "nearest_neighbours_Å": {"Mn–O": 1.91, "Mg–O": 2.09}, "neighbours": {"Mg": "6 O (2 at 2.09 and 4 at 2.10 Å) [MgO₆ octahedron, angles 80 to 100°]", "Mn": "6 O at 1.91 Å [MnO₆ octahedron]", "O1": "6 Mg at 2.09 Å", "O2": "1 Mn at 1.91 Å and 4 Mg at 2.10 Å"}, "shortest_distances_of_other_pairs_Å": {"Mg–Mg": 2.96, "Mg–Mn": 2.96}, "lowest_mixture_of_other_formulas": [{"formula": "MgO", "space_group": "Fm-3m", "share_of_atoms": 0.533, "formation_energy_eV_per_atom": -3.047, "structure_is_from": "the Materials Project"}, {"formula": "Mg2MnO4", "space_group": "P4_122", "share_of_atoms": 0.467, "formation_energy_eV_per_atom": -2.598, "structure_is_by_analogy": true}], "energy_above_that_mixture_meV_per_atom": -13}, "notes_on_the_results": {"notes": ["Through its 6 O, Mg shares edges with 8 Mg and 2 Mn, and corners with 6 Mg (Mg–O–Mg 170 to 180°). Through its 6 O, Mn shares edges with 12 Mg.", "The relaxed crystal is itself among the listed phases, one from the Materials Project, and the Materials Project or the COD lists a sample in its space group.", "Occupations of the d shells' natural orbitals, out of 1 for each spin, with U = 1.7 eV on Mn: Mn, majority 1.00 × 3, 0.50 × 2 and minority 0.34 × 2, 0.12 × 3."]}, "run_times": {"relaxation_and_ground_state": ["r²SCAN+U single point, 6 runs (spin-polarised): from 4 s (15 atoms, 4×4×4 k-mesh, light settings) to 11 s (15 atoms, 432 k-points) on 4 vCPUs (AMD EPYC), summing to 47 s.", "r²SCAN+U single point (30 atoms, 216 k-points, spin-polarised): 14 s on 16 vCPUs (AMD EPYC).", "r²SCAN+U relaxation (15 atoms, 4×4×4 k-mesh, spin-polarised, 5 steps): 7 s on 4 vCPUs (AMD EPYC).", "r²SCAN+U single point (15 atoms, 4×4×4 k-mesh, light settings): 3 s on 4 vCPUs (AMD EPYC).", "r²SCAN+U single point with band energies, 3 runs (30 atoms, 216 k-points, spin-polarised): from 18 s (bands at 12 k-points) to 28 s (bands at 65 k-points) on 16 vCPUs (AMD EPYC), summing to 67 s.", "Together these used 25 vCPU-minutes."]}}